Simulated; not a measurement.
{"material": "amorphous Al₀.₉Sr₀.₁O₀.₈₈N₀.₃₈ on GaN", "family": "amorphous insulators on GaN and silicon carbide", "design": {"channel": "GaN", "host": "Al", "guest": "Sr", "share": 0.1, "nitrogen": 0.3}, "what": "one cell of amorphous Al₀.₉Sr₀.₁O₀.₈₈N₀.₃₈", "formula": "Al52Sr6N22O51", "method": "Quenched from the melt with the learned potential PET-MAD, which also gave the vibrations, and relaxed with its cell in r²SCAN (our DFT code). The gap with vibrations is from one snapshot, so its difference from the gap at rest is noisy. A gap is at Γ. It passes over one filled level for every 20 anions, and up to as many empty ones that are spread over fewer than ten atoms. The optical permittivity is from r²SCAN in VASP.", "check_against_measurements": {"summary": "Barriers for holes were compared with 18 photoemission values from three groups, mostly of simple oxides on GaN. A change of insulator within one group's values was 0.63 eV off, against 1.03 eV for predicting no change, but among the metal oxides alone it was hardly better than predicting no change. Barriers for electrons failed the same check (1.6 eV off, no better than no change), and oxynitrides, the interface's own dipole and the other properties are unchecked.", "properties": {"barrier for holes": {"bar": "missed, with an error in a change of 0.63 eV, where 0.5 was allowed and predicting no change gives 1.03", "least_change_taken_as_resolved": "0.65 eV"}}, "failed": {"barrier for electrons": "an error in a change of 1.63 eV, against a bar of 0.50 and 1.60 for predicting no change"}}, "known_limit": "Against 12 measured cases on GaN and SiC, ten of this method's conduction edges were within about 0.8 eV, as often high as low. MgO's was about 3 eV too low, and that of an oxide of Al and Ti 1.5 eV too high. So a change in the barrier for electrons between insulators was no better than predicting none.", "caveats": ["By our own rule, a cell is partly crystallised if its cations' strongest Bragg peak is over half a perfect crystal's. Glassy ones have 0.15 to 0.4 of it, and some lie between.", "The hybrid's gaps of these glasses can miss those of real films by about 2 eV either way. Silica's is 9.9 eV against a measured 8.9 (Afanas'ev and Stesmans, 2000), and MgO's barriers on GaN are 2.3 eV for holes and 0.1 for electrons, against a measured 1.2 and 2.8 (Supardan and colleagues, 2019)."], "quench_ps": 13.8, "partly_crystallised": false, "gap_ev": {"r2scan": 3.007, "hse06": 3.851, "dielectric_dependent_pbe0": 5.167, "dielectric_dependent_pbe0_with_vibrations": 5.064}, "cations": {"Al": {"anions_around": 4.115, "median_bond_angstrom": 1.829}, "Sr": {"anions_around": 6.5, "median_bond_angstrom": 2.6}}, "largest_force_left_ev_angstrom": 0.035, "structure_from_learned_potential": {"lattice_angstrom": [[11.805, 0.0, 0.0], [0.0, 11.805, 0.0], [0.0, 0.0, 11.805]], "sites_fractional": [["Al", 0.1207, 0.1837, 0.329], ["O", 0.7639, 0.0992, 0.5532], ["Al", 0.5442, 0.1859, 0.9901], ["Al", 0.9531, 0.4888, 0.9814], ["N", 0.2068, 0.0828, 0.2552], ["O", 0.7801, 0.3164, 0.2995], ["Al", 0.8883, 0.3453, 0.8046], ["O", 0.7792, 0.9046, 0.3891], ["N", 0.1022, 0.4267, 0.9773], ["O", 0.9187, 0.5233, 0.2898], ["Al", 0.7377, 0.3228, 0.9835], ["Al", 0.2515, 0.6824, 0.8557], ["Al", 0.594, 0.472, 0.5173], ["N", 0.7371, 0.3597, 0.8299], ["O", 0.4137, 0.6141, 0.2021], ["O", 0.5254, 0.471, 0.3896], ["Al", 0.7782, 0.4621, 0.317], ["Al", 0.409, 0.5985, 0.055], ["O", 0.7766, 0.5518, 0.6826], ["O", 0.9563, 0.8613, 0.9842], ["Sr", 0.7699, 0.962, 0.7231], ["Al", 0.3831, 0.3228, 0.1332], ["Al", 0.0555, 0.1359, 0.7593], ["N", 0.8196, 0.7718, 0.1877], ["Al", 0.0929, 0.285, 0.5474], ["Al", 0.7131, 0.5287, 0.8309], ["Al", 0.2464, 0.3847, 0.9843], ["N", 0.3903, 0.9005, 0.2464], ["O", 0.473, 0.2043, 0.1211], ["O", 0.7952, 0.9777, 0.1165], ["Al", 0.4838, 0.9911, 0.5347], ["Al", 0.5423, 0.9279, 0.2985], ["O", 0.9173, 0.1104, 0.7155], ["N", 0.5588, 0.6127, 0.5875], ["Al", 0.4957, 0.7251, 0.4842], ["N", 0.4596, 0.8438, 0.5728], ["N", 0.5219, 0.0364, 0.9557], ["O", 0.0056, 0.2358, 0.2558], ["N", 0.2044, 0.2475, 0.4427], ["Al", 0.4255, 0.8241, 0.7176], ["O", 0.578, 0.3429, 0.6158], ["O", 0.5535, 0.6538, 0.013], ["O", 0.9594, 0.5407, 0.5311], ["N", 0.1476, 0.3972, 0.6428], ["O", 0.9561, 0.8578, 0.7382], ["Al", 0.2838, 0.9775, 0.3372], ["Al", 0.8471, 0.9276, 0.2543], ["Al", 0.8434, 0.4627, 0.5806], ["O", 0.2888, 0.4706, 0.4408], ["O", 0.9585, 0.4826, 0.8192], ["Al", 0.2026, 0.1165, 0.1], ["Al", 0.1142, 0.436, 0.8103], ["Al", 0.2226, 0.7135, 0.4337], ["O", 0.0823, 0.691, 0.3551], ["Al", 0.2309, 0.5171, 0.5758], ["Al", 0.4889, 0.0115, 0.8043], ["Al", 0.463, 0.5701, 0.7121], ["O", 0.3304, 0.0303, 0.4846], ["O", 0.3824, 0.6892, 0.768], ["Sr", 0.5803, 0.2466, 0.2968], ["O", 0.2986, 0.6737, 0.9972], ["Sr", 0.8891, 0.1525, 0.1158], ["N", 0.7194, 0.5676, 0.2157], ["N", 0.1678, 0.8121, 0.8636], ["O", 0.9713, 0.6085, 0.0701], ["Al", 0.6594, 0.0027, 0.0392], ["Al", 0.6064, 0.7616, 0.9077], ["N", 0.6176, 0.3962, 0.0515], ["O", 0.258, 0.2631, 0.0781], ["N", 0.5265, 0.0786, 0.664], ["Al", 0.7239, 0.0413, 0.4255], ["Al", 0.4241, 0.9918, 0.0934], ["O", 0.0294, 0.2703, 0.8215], ["Al", 0.3969, 0.5284, 0.3376], ["Al", 0.2695, 0.1513, 0.5473], ["N", 0.3666, 0.6778, 0.3996], ["O", 0.8145, 0.0959, 0.3141], ["O", 0.6957, 0.1684, 0.0148], ["O", 0.7534, 0.7933, 0.6055], ["O", 0.3477, 0.9466, 0.7775], ["Sr", 0.1368, 0.91, 0.6273], ["Al", 0.2424, 0.9503, 0.8891], ["O", 0.7751, 0.557, 0.9689], ["Al", 0.2895, 0.3527, 0.7019], ["O", 0.6783, 0.6831, 0.8064], ["Al", 0.8902, 0.2275, 0.3493], ["Al", 0.5073, 0.4146, 0.9434], ["N", 0.2822, 0.0018, 0.0276], ["Al", 0.9604, 0.6088, 0.4018], ["Al", 0.3291, 0.3286, 0.4046], ["Sr", 0.1196, 0.7626, 0.0816], ["O", 0.5717, 0.9797, 0.159], ["Al", 0.8695, 0.6198, 0.1746], ["O", 0.3718, 0.3772, 0.2688], ["O", 0.5413, 0.8589, 0.809], ["Al", 0.0507, 0.8422, 0.3707], ["Al", 0.6871, 0.6733, 0.6572], ["O", 0.0723, 0.1532, 0.0315], ["Al", 0.4941, 0.2159, 0.5931], ["Al", 0.4281, 0.7472, 0.274], ["Al", 0.8277, 0.8429, 0.0503], ["O", 0.825, 0.687, 0.4032], ["O", 0.2545, 0.3494, 0.8407], ["N", 0.3825, 0.4452, 0.0291], ["O", 0.3513, 0.232, 0.6468], ["Al", 0.0382, 0.2859, 0.9789], ["O", 0.4451, 0.2477, 0.4542], ["O", 0.1107, 0.0183, 0.8311], ["Al", 0.7109, 0.7104, 0.2894], ["O", 0.1946, 0.866, 0.4085], ["O", 0.3576, 0.48, 0.6571], ["O", 0.7404, 0.4622, 0.4697], ["O", 0.9795, 0.8411, 0.5006], ["N", 0.9678, 0.2252, 0.4805], ["Al", 0.6006, 0.3479, 0.765], ["O", 0.1707, 0.5754, 0.7959], ["O", 0.1842, 0.66, 0.5659], ["N", 0.8918, 0.3363, 0.9973], ["Al", 0.8735, 0.188, 0.5955], ["O", 0.7018, 0.8629, 0.968], ["O", 0.5127, 0.2753, 0.8716], ["Al", 0.6631, 0.5426, 0.0726], ["O", 0.8696, 0.3328, 0.6507], ["Al", 0.8351, 0.8092, 0.4869], ["O", 0.9947, 0.9156, 0.2606], ["N", 0.5505, 0.4913, 0.8128], ["Al", 0.0305, 0.8845, 0.8596], ["Sr", 0.0027, 0.657, 0.7015], ["N", 0.5743, 0.771, 0.3373], ["N", 0.5717, 0.0319, 0.4076], ["O", 0.1414, 0.1412, 0.6334]]}, "structure_after_r2scan": {"lattice_angstrom": [[11.834, 0.092, 0.124], [0.092, 11.839, 0.303], [0.124, 0.303, 11.78]], "sites_fractional": [["Al", 0.1178, 0.1921, 0.3341], ["O", 0.773, 0.0942, 0.5495], ["Al", 0.541, 0.1813, 0.9909], ["Al", 0.9469, 0.4824, 0.9777], ["N", 0.2007, 0.0857, 0.264], ["O", 0.7795, 0.3296, 0.3067], ["Al", 0.8884, 0.342, 0.806], ["O", 0.7832, 0.91, 0.3763], ["N", 0.0975, 0.4218, 0.9756], ["O", 0.9185, 0.5279, 0.2917], ["Al", 0.7359, 0.3171, 0.9857], ["Al", 0.2484, 0.6801, 0.8569], ["Al", 0.5929, 0.4752, 0.5206], ["N", 0.7361, 0.3594, 0.8307], ["O", 0.4125, 0.6209, 0.2038], ["O", 0.5286, 0.4769, 0.3921], ["Al", 0.7766, 0.4702, 0.3257], ["Al", 0.407, 0.5959, 0.0584], ["O", 0.7765, 0.5536, 0.6825], ["O", 0.9547, 0.8543, 0.977], ["Sr", 0.776, 0.957, 0.7196], ["Al", 0.3809, 0.3185, 0.1376], ["Al", 0.0539, 0.1355, 0.7615], ["N", 0.821, 0.764, 0.1809], ["Al", 0.095, 0.289, 0.5488], ["Al", 0.7126, 0.5271, 0.8308], ["Al", 0.2435, 0.385, 0.9876], ["N", 0.3922, 0.9073, 0.252], ["O", 0.4696, 0.1977, 0.1228], ["O", 0.7962, 0.9715, 0.1098], ["Al", 0.4858, 0.9934, 0.5354], ["Al", 0.5454, 0.9301, 0.3011], ["O", 0.9177, 0.1095, 0.7176], ["N", 0.5584, 0.6143, 0.5884], ["Al", 0.4936, 0.7283, 0.486], ["N", 0.4578, 0.8449, 0.5737], ["N", 0.5226, 0.0351, 0.9545], ["O", 0.0064, 0.2438, 0.2522], ["N", 0.2071, 0.2528, 0.4421], ["Al", 0.4226, 0.8262, 0.721], ["O", 0.5754, 0.3443, 0.6202], ["O", 0.5526, 0.6498, 0.0135], ["O", 0.9598, 0.5415, 0.5287], ["N", 0.1499, 0.3978, 0.6441], ["O", 0.9657, 0.8583, 0.7321], ["Al", 0.285, 0.9818, 0.3431], ["Al", 0.8493, 0.9041, 0.2402], ["Al", 0.8441, 0.4652, 0.5833], ["O", 0.2924, 0.4713, 0.4393], ["O", 0.9566, 0.4793, 0.8149], ["Al", 0.2025, 0.1146, 0.1061], ["Al", 0.114, 0.4383, 0.8106], ["Al", 0.2221, 0.7152, 0.4314], ["O", 0.0852, 0.6956, 0.3496], ["Al", 0.2331, 0.5162, 0.5732], ["Al", 0.4877, 0.0099, 0.8054], ["Al", 0.4596, 0.5709, 0.713], ["O", 0.3276, 0.0319, 0.4892], ["O", 0.3789, 0.6884, 0.7682], ["Sr", 0.5892, 0.251, 0.2895], ["O", 0.2934, 0.666, 0.9991], ["Sr", 0.894, 0.143, 0.1232], ["N", 0.7169, 0.5679, 0.2146], ["N", 0.1719, 0.8129, 0.8684], ["O", 0.9666, 0.6003, 0.0623], ["Al", 0.66, 0.0009, 0.0359], ["Al", 0.6066, 0.7593, 0.9072], ["N", 0.6165, 0.3924, 0.0564], ["O", 0.256, 0.2632, 0.0861], ["N", 0.5275, 0.0763, 0.6627], ["Al", 0.7279, 0.0453, 0.4205], ["Al", 0.4249, 0.9919, 0.0965], ["O", 0.0283, 0.2663, 0.823], ["Al", 0.4007, 0.5338, 0.3406], ["Al", 0.2725, 0.1549, 0.5497], ["N", 0.368, 0.6808, 0.4026], ["O", 0.8072, 0.1188, 0.3139], ["O", 0.6925, 0.1643, 0.0164], ["O", 0.7517, 0.7953, 0.601], ["O", 0.3473, 0.9496, 0.7805], ["Sr", 0.1391, 0.9162, 0.6206], ["Al", 0.2419, 0.951, 0.8947], ["O", 0.7743, 0.5503, 0.9676], ["Al", 0.2904, 0.3513, 0.7053], ["O", 0.6786, 0.6836, 0.8052], ["Al", 0.8909, 0.2382, 0.3481], ["Al", 0.507, 0.4147, 0.9479], ["N", 0.2844, 0.0036, 0.0304], ["Al", 0.9612, 0.6136, 0.3979], ["Al", 0.3342, 0.3304, 0.4047], ["Sr", 0.1135, 0.7485, 0.0814], ["O", 0.5742, 0.9737, 0.1571], ["Al", 0.8673, 0.6134, 0.1692], ["O", 0.381, 0.3787, 0.2686], ["O", 0.5363, 0.8568, 0.8122], ["Al", 0.0533, 0.8472, 0.3653], ["Al", 0.6845, 0.6746, 0.6555], ["O", 0.0751, 0.1488, 0.0345], ["Al", 0.4953, 0.2174, 0.597], ["Al", 0.4298, 0.7525, 0.2745], ["Al", 0.8254, 0.839, 0.0413], ["O", 0.8228, 0.6894, 0.4002], ["O", 0.256, 0.3514, 0.8448], ["N", 0.3799, 0.4443, 0.0313], ["O", 0.3509, 0.2319, 0.6497], ["Al", 0.0375, 0.281, 0.979], ["O", 0.4497, 0.2476, 0.4566], ["O", 0.1096, 0.0172, 0.8349], ["Al", 0.7084, 0.7068, 0.2866], ["O", 0.1937, 0.8676, 0.4104], ["O", 0.3576, 0.4813, 0.6585], ["O", 0.74, 0.4683, 0.4765], ["O", 0.9762, 0.8368, 0.4935], ["N", 0.9745, 0.2282, 0.4776], ["Al", 0.6002, 0.3513, 0.768], ["O", 0.1657, 0.5793, 0.7979], ["O", 0.1811, 0.6564, 0.5628], ["N", 0.8893, 0.3287, 0.9957], ["Al", 0.876, 0.1873, 0.5934], ["O", 0.7002, 0.8609, 0.9633], ["O", 0.5118, 0.2786, 0.8761], ["Al", 0.6621, 0.5369, 0.0748], ["O", 0.8713, 0.3306, 0.6502], ["Al", 0.8323, 0.8103, 0.4793], ["O", 0.9948, 0.9122, 0.2482], ["N", 0.5507, 0.4931, 0.8143], ["Al", 0.0348, 0.8818, 0.8551], ["Sr", 0.9999, 0.6577, 0.6943], ["N", 0.5751, 0.7715, 0.3369], ["N", 0.5757, 0.031, 0.407], ["O", 0.1419, 0.1453, 0.6353]]}, "run_times": ["r²SCAN and HSE06 on the channel's crystal in our DFT code (4 atoms): 11 s on 16 vCPUs (Intel Xeon).", "melt, quench and vibrations of the glass with PET-MAD, 6 runs (131 atoms): 1,914 to 2,670 s each on 4 vCPUs (AMD EPYC).", "r²SCAN relaxation of the glass in our DFT code, 6 runs (131 atoms): 128 to 364 s each on 16 vCPUs (Intel Xeon).", "levels of the glass in our DFT code, once with HSE06 and twice with dielectric-dependent PBE0, 6 runs (131 atoms): 288 to 457 s each on 16 vCPUs (Intel Xeon).", "melt and quench of the insulator on the channel with PET-MAD, 10 runs (309 atoms): 590 to 2,014 s each on 16 vCPUs (AMD EPYC, Intel Xeon).", "r²SCAN relaxation of the stack in our DFT code, 10 runs (399 atoms): 454 to 1,066 s each on 16 vCPUs (Intel Xeon)."]}